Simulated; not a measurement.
{"formula": "La3Al4", "space_group": "Cmcm", "property": "electric field gradients and quadrupole couplings", "method": {"name": "r²SCAN", "program": "dft", "known_error": "In our tests on 74 crystals, none a known magnet or with a U, 83 quadrupole couplings lay typically 10% from the measured ones, but small ones can be far off, and in four salts with nearly degenerate d orbitals Fe's Mössbauer splittings were mostly 1.6 to 3 times too large."}, "notes": ["The gradients are for atoms at rest. Vzz is the tensor's principal value of largest size. A coupling is the size of eQVzz/h, for the isotope's tabulated quadrupole moment Q (Stone, IAEA, INDC(NDS)-0833, 2021). A site's number counts its element's sites in the structure's order.", "The gradients are those of the magnetic state, whose order, uneven filling of the orbitals or slight distortion can give a site a gradient or an asymmetry that the structure's symmetry forbids. Where it makes a site's atoms differ, the largest is given. An NQR line leaves out the hyperfine field of that order, which would split it.", "The remaining notes are on the crystal's structure and ground state.", "r²SCAN can give a metal moments that are too large, or that the real one lacks, and can choose the wrong order."], "caution": "Some of these results are doubtful; see the notes after them.", "structure": {"cell": {"a": 4.567, "b": 11.704, "c": 14.005}, "sites": [["La", "4c", 0, 0.026, 0.25], ["La", "8f", 0, 0.27, 0.6019], ["Al", "4a", 0, 0, 0], ["Al", "4c", 0, 0.3151, 0.25], ["Al", "8f", 0, 0.4399, 0.0921]], "relaxed_in": "r²SCAN", "starting_structure": "a calculated one from the Alexandria database"}, "values": {"sites": {"La1": {"Vzz_1e21_V_per_m2": -3.35, "asymmetry": 0.23, "isotope": "139La", "quadrupole_coupling_size_MHz": 16.7, "highest_NQR_line_MHz": 3.56}, "La2": {"Vzz_1e21_V_per_m2": 8.47, "asymmetry": 0.78, "isotope": "139La", "quadrupole_coupling_size_MHz": 42.2, "highest_NQR_line_MHz": 8.45}, "Al1": {"Vzz_1e21_V_per_m2": -0.88, "asymmetry": 0.51, "Vzz_axis": "at 57° to its shortest bond (to Al)", "isotope": "27Al", "quadrupole_coupling_size_MHz": 3.13, "highest_NQR_line_MHz": 0.896}, "Al2": {"Vzz_1e21_V_per_m2": -1.87, "asymmetry": 0.54, "Vzz_axis": "along a", "isotope": "27Al", "quadrupole_coupling_size_MHz": 6.64, "highest_NQR_line_MHz": 1.89}, "Al3": {"Vzz_1e21_V_per_m2": -1.36, "asymmetry": 0.47, "Vzz_axis": "at 86° to its shortest bond (to Al)", "isotope": "27Al", "quadrupole_coupling_size_MHz": 4.81, "highest_NQR_line_MHz": 1.39}}}, "ground_state": {"method": "r²SCAN", "program": "dft", "energy_above_hull_meV_per_atom": 73, "magnetic_order": "ferromagnetic", "kind_of_order_is_decided_in_this_method": false}, "notes_on_the_results": {"notes": ["By Löwdin's projections, Al1's p orbital along the axis of Vzz holds 0.80 electrons, and the two across it 0.79 each on average; Al2's p orbital along the axis of Vzz holds 0.87 electrons, and the two across it 0.74 each on average; Al3's p orbital along the axis of Vzz holds 0.87 electrons, and the two across it 0.71 each on average. These counts move charge from anions to cations, so they compare only between sites with like neighbours, and to about 0.03 electron. In our tests an imbalance of under 0.2 electron followed the gradient poorly.", "At La1 and La2, a coarser mesh of k-points may change the gradient by up to a quarter, or by 0.04 × 10²¹ V/m² where it is small.", "The remaining notes are on the crystal's structure and ground state.", "Another structure of this formula, one from Alexandria in space group Immm, lies 24 meV per atom below the crystal.", "The magnetic order is undecided, since a rougher run with opposed spins, which are slight within the atomic spheres, ended near or below parallel spins and wasn't followed up."]}, "run_times": {"this_property": ["r²SCAN single point with electric field gradients, 2 runs (14 atoms, spin-polarised): 76 s (288 k-points) and 1.7 min (480 k-points) on 16 vCPUs (Intel Xeon).", "r²SCAN single point (14 atoms, 288 k-points, spin-polarised): 41 s on 16 vCPUs (AMD EPYC).", "Together these used 59 vCPU-minutes."]}}